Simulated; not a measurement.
{"formula": "CaY3Se4", "space_group": "I4/mmm", "property": "optical response and colour of a metal", "method": {"name": "r²SCAN", "program": "dft", "known_error": "In our tests on 21 metals, its reflectance near 633 nm missed the measured one by 4 percentage points in the median, but by 19 to 28 in copper, TiN and AuAl₂, and in an earlier test by 38 in VN."}, "notes": ["The spectrum is that of independent particles, without local fields or spin–orbit coupling. The free electrons' damping isn't calculated, but taken as 0.1 eV. The transitions between bands are smeared by 0.1 eV, and their lifetimes, which would smooth peaks and dips, are left out.", "A reflectance is a flat surface's at normal incidence, and the colour is that of its mirror reflection in daylight. They and ε are means over polarisations. The film is free-standing and has that mean ε, and the sunlight is AM1.5G. The sphere is far smaller than the wavelength, and a value for a range is a mean over photon energy. The dip is the lowest clear local minimum from 390 to 750 nm, and its place is only rough.", "The lowest plasmon is taken as the first energy at which ε₁ rises through zero with an ε₂ under 2, or under 5 if that zero is sharp. The strongest peak of energy loss can lie far higher."], "values": {"unscreened_plasma_energy_of_free_electrons_eV": 4.92, "least_unscreened_plasma_energy_over_polarisations_eV": 3.17, "polarisation_of_plasmon_and_onset": "across c", "lowest_plasmon_eV": 2.34, "interband_onset_eV": null, "width_of_clear_window_above_plasmon_eV": 0.0, "reflectance_percent": {"450 nm": 6, "550 nm": 35, "633 nm": 69, "650 nm": 72}, "permittivity_at_633_nm": {"ε1": -3.1, "ε2": 1.4}, "dip_in_reflectance": {"wavelength_nm": 440, "reflectance_percent": 6}, "interband_ε2": {"0.5 eV": 73, "0.75 eV": 17, "1 eV": 4.9, "1.25 eV": 2.3, "1.5 eV": 1.5, "2 eV": 1.1, "3 eV": 0.93, "5 eV": 6.8}, "plasmonic_quality_−ε1/ε2_at_633_nm": 2.1, "colour_CIELAB": {"L*": 68, "a*": 23, "b*": 65, "C*": 69}, "sunlight_absorbed_by_an_opaque_piece_percent": 37, "daylight_through_a_10_nm_film_percent": 86, "width_of_hyperbolic_range_eV": 0.05, "absorption_of_a_small_sphere_in_water_um2_per_um3": {"400 to 700 nm": 41, "700 to 1350 nm": 11}, "mean_interband_ε2_from_800_to_2500_nm": 15}, "structure": {"cell": {"a": 5.785, "c": 11.58}, "sites": [["Ca", "2a", 0, 0, 0], ["Y", "2b", 0, 0, 0.5], ["Y", "4d", 0, 0.5, 0.25], ["Se", "4c", 0, 0.5, 0], ["Se", "4e", 0, 0, 0.2488]], "relaxed_in": "r²SCAN", "starting_structure": "a calculated one from the Alexandria database"}, "ground_state": {"method": "r²SCAN", "program": "dft", "energy_above_hull_meV_per_atom": 14, "magnetic_order": "none"}, "notes_on_the_results": {"notes": ["The free electrons' plasma energy is 4.92 eV (5.6 across c and 3.2 along c). The plasmon is given for light polarised across c, where the crystal conducts best. With the transitions between bands, the lowest plasmon lies at 2.34 eV, where that polarisation's ε₁ rises through zero and ε₂, with the free electrons' part, is 1.2. By axis, the lowest plasmons are: 2.34 eV across c and 2.43 eV (a zero at 0.29 eV is too damped) along c.", "Up to 8 eV, the mean ε₂ of the transitions between bands has a local peak of 75 at 0.5 eV. For light polarised across c, the ε₂ of the transitions between bands is already over 1 at 0.3 eV, the lowest energy that is looked at, so no onset is given. But it falls under 1 higher up. Counting only energies below 5 eV, it stays there longest from 1.07 eV, and that stretch ends at 2.34 eV. It stays under 1 from the plasmon up to 2.34 eV, which is a clear window of 0.00 eV, less than the transitions are smeared by.", "At 633 nm, depending on the polarisation, it reflects 67% across c and 72% along c, a contrast of 5 points.", "Between 0.5 and 5 eV, a small sphere of it in water absorbs with its most prominent peak at 1.91 eV, where its cross-section for each volume is 125 μm² per μm³ and ε is −3.2 + 1.4i for the polarisation that absorbs most. The sphere's plasmon needs ε₁ near −3.5 and a small ε₂.", "From 0.34 eV to 0.39 eV the crystal is hyperbolic: ε₁ is negative for one polarisation and positive for another, and in both larger in size than ε₂. The loss matters least at 0.36 eV, where ε is −214 + 66i across c and 76 + 64i along c. Its lower end is set by the positive ε₁, and just beyond it ε is 48 + 51i along c. Its upper end is set by the positive ε₁, and just beyond it ε is 100 + 102i along c."]}, "run_times": {"this_property": ["r²SCAN single point with independent-particle optics (8 atoms, 392 k-points, 75 empty bands, k·p interpolation between the k-points): 29 min on 4 vCPUs (AMD EPYC)."]}}